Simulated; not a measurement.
{"formula": "Ca3BiTe", "space_group": "Cmce", "property": "lattice thermal conductivity", "of": {"temperature_K": 600}, "method": {"name": "the phonons' Boltzmann equation with three-phonon, four-phonon and isotope scattering, and wave-like tunnelling between branches, on forces from r²SCAN+rVV10", "program": "The DFT code, phono3py 4.13 and FourPhonon 1.3, with our own scripts for the force constants", "known_error": "In our test of r²SCAN near 300 K on 7 crystals with such strongly damped phonons, it was typically a factor of 1.4 from the measured value, and mostly too low."}, "notes": ["The crystal is taken as perfectly ordered, and any mixing of its elements on one kind of site, as in a solid solution, would usually lower the conductivity, and greatly if their masses differ widely.", "The conductivity is a mean over directions, for the perfect lattice as it is at 0 K, whether or not that survives to this temperature.", "The force constants were fitted to the forces in 70 randomly displaced supercells, with Born charges found by perturbation theory with r²SCAN.", "The strongest bonds set the cubic forces' share, which says little of a loosely held atom.", "The carriers' medians are weighted by the heat that each mode carries, and that of the free path needn't be the product of the other two. These medians follow whichever modes still carry the heat, so more scattering can raise them.", "Branches are counted from the lowest at each wavevector.", "The phonons' mesh has 350 wavevectors, and a listed mode's share of the heat is that of all its equivalent wavevectors together. The modes nearest Γ also stand for the longer waves that the mesh misses, so their shares, and those of the lowest frequencies, depend on the mesh.", "Tunnelling between branches is in the conductivity, and is left out of the shares of the heat and of the medians.", "An element's sites are numbered in the order in which the structure lists them.", "Wavevectors q are in the reciprocal axes of the conventional cell.", "The vibrations are calculated without spin–orbit coupling, which can shift them with such heavy atoms.", "The remaining notes are on the crystal's structure and ground state.", "Without spin–orbit coupling, the gap in r²SCAN+rVV10 of a compound of Pb, Bi or Po can be far wider than the real one, as it is in PbTe and Bi₂Te₃."], "caution": "Some of these results are doubtful; see the notes after them.", "structure": {"cell": {"a": 13.375, "b": 11.396, "c": 8.55}, "sites": [["Ca", "8f", 0, 0.0767, 0.2186], ["Ca", "16g", 0.1506, 0.1507, 0.5862], ["Bi", "8e", 0.25, 0.0992, 0.25], ["Te", "8f", 0, 0.182, 0.883]], "relaxed_in": "r²SCAN+rVV10", "starting_structure": "a calculated one from the Alexandria database"}, "values": {"conductivity_W_per_m_K": 0.66, "conductivity_by_axis_W_per_m_K": {"a": 0.5, "b": 0.76, "c": 0.71}, "isotopically_pure_conductivity_W_per_m_K": 0.66, "conductivity_in_100_nm_grains_W_per_m_K": 0.56, "conductivity_by_axis_within_one_100_nm_grain_W_per_m_K": {"a": 0.42, "b": 0.65, "c": 0.6}, "frequency_below_which_heat_is_carried_in_100_nm_grains_cm-1": {"50%": 33, "90%": 106}, "percent_of_heat_by_the_lowest_three_branches_in_100_nm_grains": 67, "lattice_thermal_diffusivity_mm2_per_s": 0.52, "isochoric_heat_capacity_MJ_per_m3_K": 1.26, "heat_carriers": {"median_free_path_nm": 14, "median_speed_km_per_s": 2.1, "median_lifetime_ps": 6.2, "percent_of_heat_capacity_that_carries_half_the_heat": 0.5}, "frequency_below_which_heat_is_carried_cm-1": {"50%": 29, "90%": 96}, "percent_of_heat_by_frequency_cm-1": {"0 to 20": 25, "20 to 40": 43, "40 to 60": 15, "60 to 80": 4, "80 to 100": 5, "100 to 120": 2, "120 to 140": 2, "over 140": 5}, "percent_of_heat_by_branch": {"1": 24, "2": 24, "3": 26, "4": 3, "5": 4, "6": 1, "7 to 60": 19}, "modes_that_carry_the_most_heat": [{"branch": 3, "at": "q = (0, 0, 1/7)", "equivalent_wavevectors": 2, "frequency_cm-1": 22, "speed_km_per_s": 3.8, "lifetime_ps": 21, "percent_of_heat": 4.2}, {"branch": 3, "at": "q = (0, 1/5, 0)", "equivalent_wavevectors": 2, "frequency_cm-1": 24, "speed_km_per_s": 3.8, "lifetime_ps": 14, "percent_of_heat": 3.2}, {"branch": 3, "at": "q = (1/5, 1/5, 0)", "equivalent_wavevectors": 4, "frequency_cm-1": 29, "speed_km_per_s": 3.5, "lifetime_ps": 10, "percent_of_heat": 3.1}, {"branch": 3, "at": "q = (1/5, 1/5, 1/7)", "equivalent_wavevectors": 8, "frequency_cm-1": 35, "speed_km_per_s": 3.2, "lifetime_ps": 6.0, "percent_of_heat": 2.7}, {"branch": 3, "at": "q = (1/5, 0, 0)", "equivalent_wavevectors": 2, "frequency_cm-1": 16, "speed_km_per_s": 3.2, "lifetime_ps": 22, "percent_of_heat": 2.6}, {"branch": 2, "at": "q = (0, 1/5, 0)", "equivalent_wavevectors": 2, "frequency_cm-1": 14, "speed_km_per_s": 2.3, "lifetime_ps": 29, "percent_of_heat": 2.4}, {"branch": 3, "at": "q = (1/5, 0, 1/7)", "equivalent_wavevectors": 4, "frequency_cm-1": 29, "speed_km_per_s": 3.5, "lifetime_ps": 8.3, "percent_of_heat": 2.4}, {"branch": 1, "at": "q = (0, 0, 1/7)", "equivalent_wavevectors": 2, "frequency_cm-1": 13, "speed_km_per_s": 2.3, "lifetime_ps": 29, "percent_of_heat": 2.3}], "heat_capacity_weighted_anharmonic_linewidth_percent_of_frequency": 5.7, "cubic_forces_at_classical_thermal_displacements_percent_of_harmonic": 27, "four_phonon_percent_of_heat_carrying_phonons_scattering": 9, "tunnelling_percent_of_conductivity": 27}, "ground_state": {"method": "r²SCAN+rVV10", "program": "dft", "energy_above_hull_meV_per_atom": 83, "magnetic_order": "none"}, "notes_on_the_results": {"notes": ["The conductivity would be 8% higher without four-phonon scattering, and unchanged in the relaxation-time approximation.", "Our own correction for the longest sound waves, which phono3py's mesh samples poorly, gives 13% of the conductivity.", "The grains' walls are taken to scatter every phonon. The conductivity in grains includes 0.17 W/(m K) of tunnelling, which was calculated again with the walls' scattering added to the modes' widths. The values by axis within one grain include tunnelling.", "Tunnelling isn't calculated again for the mean values without four-phonon scattering and with one isotope of each element, but is held at 0.17 W/(m K).", "By the fitted force constants, the lowest optical mode at Γ is 41 cm⁻¹, with 52% of its kinetic energy on Te, 38% on Bi and 10% on Ca; and the lowest mode of the waves that double the cell, at q = (1/2, 1/2, 0), is 35 cm⁻¹, with 48% of its kinetic energy on Bi, 33% on Te and 19% on Ca (14% on Ca2). Under 40 cm⁻¹ the fit can be off by tens of cm⁻¹, and can hide a weak instability. A mode can be low because its atoms are heavy, so these shares needn't show which atom is held most loosely.", "At 600 K its phonons are strongly damped. Heat then also shifts their frequencies, which is left out, and can change the value by a third or more.", "A separate calculation of its harmonic spectrum, by frozen waves, found no imaginary mode at its own wavevectors."]}, "run_times": {"this_property": ["Drawing of randomly displaced supercells: 2 s on 4 vCPUs (Intel Xeon).", "r²SCAN+rVV10 single point, 74 runs: from 54 s (60 atoms, 9 k-points) to 9.3 min (100 atoms, 18 k-points) on 16 vCPUs, summing to 3.1 h.", "r²SCAN DFPT permittivity and Born charges with their ground state (20 atoms, 72 k-points, further k-points of its own for the field's response): 3.0 min on 16 vCPUs (Intel Xeon).", "phono3py and FourPhonon, phonon Boltzmann transport with three-phonon scattering and randomly sampled four-phonon processes, after a fit of force constants to given forces (20 atoms, 350 three-phonon q-points): 4.2 min on 16 vCPUs (AMD EPYC).", "Together these used 52 vCPU-hours."]}}